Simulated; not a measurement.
{"material": "Al0.75Sc0.25N with In on 12.5% of the cation sites, stress-free", "wanted": "its permittivity, stiffness and piezoelectric constants", "series": ["Al0.75Sc0.25N with 6 X on cation sites, in a cell of 48 formula units, stress-free: the element X changes", "Al0.75Sc0.25N with n In on cation sites, in a cell of 48 formula units, stress-free: the number n changes", "Wurtzites with 6 In on cation sites, in a cell of 48 formula units, stress-free: the host changes"], "method": "Plane-wave PAW DFT in our DFT code, at 0 K, in a neutral periodic cell of 48 formula units, Al30Sc12In6N48, with a smooth cutoff centred at 570 eV (510 in HSE06). Structures were searched with the learned potential PET-MAD, and relaxed on the forces of r²SCAN+rVV10. The cations are in one fixed quasi-random arrangement. The cell's a and c are relaxed, and it keeps its hexagonal shape. Values in r²SCAN, PBEsol, LDA and HSE06 are each relaxed again in that functional, on its own lattice. Gaps are between the last filled and the first empty level on four k-points that include Γ, after a search for lower electronic states. Optical permittivities and Born charges are by perturbation theory, on k-points that our DFT code refines. The ions' harmonic response, the stiffness and the Berry phases are by finite differences on the k-point (¼, ¼, ¼), and in HSE06 on those four points.", "definitions": "Permittivities are relative and at fixed strain, stiffnesses are at fixed field, and piezoelectric constants are the proper ones. All are those of one domain, with no part from moving walls, hopping defects or a change of phase. Axis 3 is c, from a cation to the anion that it bonds along c, and the tensors are averaged about it. d33f = e33/C33 and e31f = e31 − e33·C13/C33 are a clamped film's, kt² = e33²/(e33² + ε₀·ε33·C33), and the sound speed is the longitudinal one at open circuit. The effective polar frequency is that at which one vibration with all the Born charges' strength would give the ions' part of the permittivity. The shifts are means along axis 3, for a field or a strain along it, and linearity is tested only there. Coordinations are Hoppe's effective ones.", "known_errors": ["Mean errors of r²SCAN+rVV10 against measurements at room temperature, with marks that were set beforehand: undoped wurtzites' stiffness, 5% on 15 values (mark 10%); undoped wurtzites' piezoelectric constants, 17% on 6 values (mark 20%); undoped wurtzites' static permittivity, 8% on 5 values (mark 15%); AlScN's stiffness, 5% on 14 values (mark 10%) and 8% on 6 changes with doping (mark 50%); AlScN's piezoelectric constants e, 10% on 11 values (mark 20%) and 22% on 2 changes with doping (mark 50%); AlScN's piezoelectric constants d, 13% on 7 values (mark 30%); d33 in wurtzite alloys other than AlScN, 57% on 4 values (mark 30%), which misses; their gain in d33, 37% on 6 changes with doping (mark 50%); AlN alloys' coupling, 36% on 7 values (mark 30%) and 65% on 2 changes with doping (mark 50%), which misses; AlN alloys' sound speed, 6% on 5 values (mark 7%) and 20% on 3 changes with doping (mark 50%); AlN alloys' static permittivity, 19% on 8 values (mark 20%); wurtzites' optical permittivity, 12% on 11 values (mark 10%) and 37% on 5 changes with doping (mark 50%), which misses.", "For AlN and its alloys alone, the sizes were off by these amounts: static permittivity −35 to +15% (9 values); constants e −13 to +24% (14 values); constants d −22 to +28% (9 values); coupling −4 to +94% (7 values); stiffness −16 to +14% (19 values); optical permittivity −6 to −3% (3 values).", "Most alloys' measured values are films' or resonators', and laboratories differ by up to about half, so that error may not all be the method's. Strained films, GaN's piezoelectric constants and hosts other than AlN, GaN and ZnO weren't checked against measurements.", "Against denser k-meshes, in three alloys, the semilocal permittivities, stiffnesses and e33 moved by 0.2% at most, and the shears' e by under 2%.", "In 8 polar cells VASP, along our DFT code's patterns of shifts, differed on average by 12.6% in the ions' part of ε33, 1.2% in e33 and 0.3% in C33.", "In 12 nitride alloys, the standard deviation between two or three quasi-random arrangements was 0 to 8% in e33, 1 to 12% in d33f and 0 to 5% in ε33."], "phases": {"wurtzite": {"static_permittivity_33": {"r²SCAN+rVV10": 12.19, "r²SCAN": 12.22, "PBEsol": 12.94, "LDA": 12.66, "HSE06": 11.99}, "static_permittivity_11": {"r²SCAN+rVV10": 9.47, "r²SCAN": 9.51, "PBEsol": 10.04, "LDA": 9.82, "HSE06": 9.27}, "optical_permittivity_33": {"r²SCAN+rVV10": 5.28, "r²SCAN": 5.26, "PBEsol": 5.78, "LDA": 5.7, "HSE06": 5.02}, "optical_permittivity_11": {"r²SCAN+rVV10": 5.05, "r²SCAN": 5.04, "PBEsol": 5.49, "LDA": 5.42, "HSE06": 4.82}, "e33_C_per_m2": {"r²SCAN+rVV10": 2.03, "r²SCAN": 1.95, "PBEsol": 2.07, "LDA": 2.18, "HSE06": 2.01}, "e31_C_per_m2": {"r²SCAN+rVV10": -0.69, "r²SCAN": -0.65, "PBEsol": -0.69, "LDA": -0.73, "HSE06": -0.67}, "e15_C_per_m2": {"r²SCAN+rVV10": -0.31, "r²SCAN": -0.29, "PBEsol": -0.32, "LDA": -0.33, "HSE06": -0.3}, "d33_pm_per_V": {"r²SCAN+rVV10": 13.7, "r²SCAN": 12.9, "PBEsol": 15.7, "LDA": 16.3, "HSE06": 13.4}, "d31_pm_per_V": {"r²SCAN+rVV10": -5.4, "r²SCAN": -5.0, "PBEsol": -6.1, "LDA": -6.3, "HSE06": -5.2}, "d15_pm_per_V": {"r²SCAN+rVV10": -3.3, "r²SCAN": -3.1, "PBEsol": -3.7, "LDA": -3.7, "HSE06": -3.1}, "d33f_pm_per_V": {"r²SCAN+rVV10": 8.27, "r²SCAN": 7.9, "PBEsol": 9.12, "LDA": 9.26, "HSE06": 8.17}, "e31f_C_per_m2": {"r²SCAN+rVV10": -1.72, "r²SCAN": -1.62, "PBEsol": -1.81, "LDA": -1.93, "HSE06": -1.68}, "thickness_coupling_kt2_percent": {"r²SCAN+rVV10": 13.5, "r²SCAN": 12.5, "PBEsol": 14.1, "LDA": 15.2, "HSE06": 13.4}, "C33_GPa": {"r²SCAN+rVV10": 245, "r²SCAN": 247, "PBEsol": 227, "LDA": 235, "HSE06": 246}, "C11_GPa": {"r²SCAN+rVV10": 306, "r²SCAN": 305, "PBEsol": 289, "LDA": 303, "HSE06": 310}, "C12_GPa": {"r²SCAN+rVV10": 142, "r²SCAN": 139, "PBEsol": 138, "LDA": 147, "HSE06": 141}, "C13_GPa": {"r²SCAN+rVV10": 125, "r²SCAN": 122, "PBEsol": 122, "LDA": 130, "HSE06": 124}, "C44_GPa": {"r²SCAN+rVV10": 93, "r²SCAN": 93, "PBEsol": 86, "LDA": 89, "HSE06": 95}, "sound_speed_along_c_km_per_s": {"r²SCAN+rVV10": 8.45, "r²SCAN": 8.45, "PBEsol": 8.17, "LDA": 8.26, "HSE06": 8.46}, "gap_eV": {"r²SCAN+rVV10": 3.43, "r²SCAN": 3.44, "PBEsol": 2.91, "LDA": 3.08, "HSE06": 4.19}, "lattice_constants_A": {"r²SCAN+rVV10": [3.267, 5.11], "r²SCAN": [3.271, 5.124], "PBEsol": [3.27, 5.11], "LDA": [3.244, 5.063], "HSE06": [3.267, 5.11]}, "what_explains_them_in_r²SCAN+rVV10": {"c_over_a": 1.564, "mean_u": 0.3886, "least_and_most_buckling_of_a_column_A": [0.38, 0.69], "volume_per_cation_site_A3": 23.61, "density_g_per_cm3": 3.971, "by_element": {"Al": {"coordination": 4.0, "bond_A": 1.907, "bader_charge_e": 2.49, "born_charge_11_33_e": [2.62, 2.73], "shift_against_N_pm_per_MV_per_cm": 0.24, "shift_against_N_pm_per_percent_of_strain": 0.83}, "In": {"coordination": 4.0, "bond_A": 2.128, "bader_charge_e": 1.54, "born_charge_11_33_e": [2.7, 2.89], "shift_against_N_pm_per_MV_per_cm": 0.34, "shift_against_N_pm_per_percent_of_strain": 1.7}, "Sc": {"coordination": 4.0, "bond_A": 2.082, "bader_charge_e": 1.89, "born_charge_11_33_e": [2.99, 3.26], "shift_against_N_pm_per_MV_per_cm": 0.44, "shift_against_N_pm_per_percent_of_strain": 2.27}, "N": {"coordination": 3.7, "bond_A": 1.954, "bader_charge_e": -2.22, "born_charge_11_33_e": [-2.72, -2.88]}}, "largest_shear_stress_that_the_held_shape_leaves_GPa": 0.3, "effective_polar_frequency_11_33_per_cm": [596, 503], "ions'_part_of_the_permittivity_33": {"linear": 6.91, "between fields of ±1 MV/cm": 6.9}, "with_the_ions_clamped": {"e33_C_per_m2": -0.58, "C33_GPa": 376}, "ions'_part_of_e33_C_per_m2": {"linear": 2.61, "between strains of ±0.5%": 2.61}}}}, "changes": {"from": "AlN with Sc on 25% of the cation sites, stress-free", "the wurtzite phase's static permittivity along c": {"r²SCAN+rVV10": 0.22, "r²SCAN": 0.24, "PBEsol": 0.14, "LDA": 0.08, "HSE06": 0.13, "methods_agree_on_the_sign": "yes"}, "the wurtzite phase's e33, in C/m²": {"r²SCAN+rVV10": -0.22, "r²SCAN": -0.22, "PBEsol": -0.29, "LDA": -0.31, "HSE06": -0.26, "methods_agree_on_the_sign": "yes"}, "the wurtzite phase's d33 with its plane clamped, in pm/V": {"r²SCAN+rVV10": -0.79, "r²SCAN": -0.76, "PBEsol": -1.43, "LDA": -1.58, "HSE06": -1.03, "methods_agree_on_the_sign": "yes"}, "the wurtzite phase's thickness coupling kt², in %": {"r²SCAN+rVV10": -2.6, "r²SCAN": -2.5, "PBEsol": -3.9, "LDA": -4.3, "HSE06": -3.2, "methods_agree_on_the_sign": "yes"}, "the wurtzite phase's C33, in GPa": {"r²SCAN+rVV10": -3, "r²SCAN": -4, "PBEsol": 3, "LDA": 5, "HSE06": 0, "methods_agree_on_the_sign": "no"}}, "r²SCAN+rVV10_structure_of_the_wurtzite_phase": {"cell_A": [[9.8, 0.0, 0.0], [0.0, 11.316, 0.0], [0.0, 0.0, 10.22]], "fractional_positions": {"Al": "0.0004 0.0026 0.0007; 0.1624 0.2477 0.0092; 0.9967 0.1606 0.2484; 0.1657 0.4110 0.2473; 0.9910 0.0014 0.5007; 0.9943 0.1579 0.7566; 0.0021 0.4958 0.0061; 0.1578 0.9238 0.2572; 0.9979 0.5012 0.5020; 0.1594 0.7561 0.5104; 0.9916 0.6692 0.7537; 0.1585 0.9198 0.7465; 0.3362 0.1693 0.2582; 0.5019 0.4071 0.2615; 0.5120 0.2460 0.5007; 0.3331 0.4975 0.0154; 0.4999 0.7544 0.9973; 0.5074 0.9226 0.2563; 0.5054 0.7544 0.5039; 0.5038 0.9147 0.7451; 0.8388 0.2416 0.0040; 0.6674 0.1622 0.2566; 0.6716 0.0021 0.5021; 0.8313 0.2435 0.5005; 0.6745 0.1598 0.7464; 0.8352 0.7553 0.9948; 0.8337 0.9271 0.2484; 0.6689 0.4995 0.5019; 0.6706 0.6772 0.7538; 0.8381 0.9182 0.7524", "In": "0.1586 0.2483 0.4964; 0.1658 0.4170 0.7598; 0.0027 0.6719 0.2472; 0.8351 0.4106 0.7467; 0.6670 0.5024 0.9968; 0.8287 0.7533 0.5025", "Sc": "0.1594 0.7520 0.9848; 0.3276 0.9962 0.0092; 0.5025 0.2499 0.0015; 0.3346 0.9913 0.4830; 0.3338 0.1577 0.7452; 0.5027 0.4163 0.7381; 0.3339 0.6780 0.2433; 0.3330 0.5054 0.4800; 0.3378 0.6731 0.7429; 0.6707 0.9968 0.9924; 0.8345 0.4076 0.2499; 0.6639 0.6724 0.2425", "N": "0.0006 0.0023 0.1886; 0.1648 0.2444 0.1999; 0.9820 0.1572 0.4328; 0.1502 0.4248 0.4311; 0.9963 0.0001 0.6888; 0.1508 0.2375 0.7036; 0.0004 0.1652 0.9459; 0.1685 0.4155 0.9689; 0.0104 0.4927 0.1877; 0.1711 0.7739 0.1838; 0.0121 0.6614 0.4541; 0.1426 0.9128 0.4423; 0.0006 0.5161 0.6849; 0.1493 0.7571 0.7020; 0.9827 0.6537 0.9416; 0.1539 0.9273 0.9310; 0.3325 0.0025 0.2238; 0.5030 0.2457 0.2070; 0.3498 0.1719 0.4444; 0.5154 0.4075 0.4496; 0.3321 0.9807 0.6907; 0.5166 0.2380 0.6874; 0.3220 0.1694 0.9507; 0.4818 0.4201 0.9408; 0.3365 0.4876 0.2083; 0.4998 0.7711 0.1814; 0.3312 0.6926 0.4550; 0.5225 0.9112 0.4410; 0.3344 0.5042 0.6786; 0.5178 0.7578 0.6882; 0.3434 0.6588 0.9566; 0.4954 0.9092 0.9304; 0.6654 0.0039 0.1978; 0.8313 0.2315 0.1900; 0.6699 0.1638 0.4437; 0.8338 0.4134 0.4585; 0.6710 0.9967 0.6948; 0.8367 0.2301 0.6853; 0.6814 0.1711 0.9316; 0.8501 0.4034 0.9594; 0.6545 0.4927 0.2055; 0.8315 0.7705 0.1814; 0.6495 0.6576 0.4433; 0.8313 0.9313 0.4353; 0.6678 0.5202 0.6894; 0.8336 0.7559 0.7109; 0.6668 0.6850 0.9423; 0.8499 0.9145 0.9376"}}, "run_times": ["one phase's search with PET-MAD, and its r²SCAN+rVV10 relaxations in our DFT code, 2 runs (96 atoms): 120 to 198 s each on 8 vCPUs (AMD EPYC).", "r²SCAN+rVV10 relaxations and responses to fields and strains, for 1 phase, in our DFT code (96 atoms): 60 s on one H200.", "the phases relaxed again in r²SCAN, in our DFT code, with steps from PET-MAD (96 atoms): 56 s on 8 vCPUs (AMD EPYC).", "r²SCAN relaxations and responses to fields and strains, for 1 phase, in our DFT code (96 atoms): 51 s on one H200.", "the phases relaxed again in PBEsol, in our DFT code, with steps from PET-MAD (96 atoms): 49 s on 8 vCPUs (AMD EPYC).", "PBEsol relaxations and responses to fields and strains, for 1 phase, in our DFT code (96 atoms): 41 s on one H200.", "the phases relaxed again in LDA, in our DFT code, with steps from PET-MAD (96 atoms): 45 s on 8 vCPUs (AMD EPYC).", "LDA relaxations and responses to fields and strains, for 1 phase, in our DFT code (96 atoms): 30 s on one H200.", "HSE06 relaxations and responses to fields and strains, for 1 phase, in our DFT code (96 atoms): 153 s on one H100."]}